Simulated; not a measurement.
{"formula": "ScMnCu4In2", "space_group": "P4/mmm", "property": "Bader charges", "method": {"name": "r²SCAN, with Bader's analysis of the density", "program": "our DFT code", "known_error": "In our tests on over 100 crystals, our DFT code's and VASP's mean charges of an element differed by 0.01 e in the median, and by about 0.3 e at most, in perchlorates, where our DFT code's match a calculation with all the electrons."}, "notes": ["Sites are numbered by element in the order of the structure's list, and are given only where an element's atoms differ by 0.05 e or more.", "A Bader charge is not an oxidation state: in a salt it's usually smaller, and in an alloy it also counts how the atoms share the space.", "Our own script averages the atoms' charges, and gives any maximum of the density on a bond between two like atoms of a non-metal or metalloid to those atoms.", "Electrons between the atoms, as in an electride, count as an atom's unless the density has a maximum there.", "The remaining notes are on the crystal's structure and ground state.", "r²SCAN can give a metal moments that are too large, or that the real one lacks, and can choose the wrong order."], "structure": {"cell": {"a": 4.452, "c": 6.247}, "sites": [["Sc", "1a", 0, 0, 0], ["Mn", "1d", 0.5, 0.5, 0.5], ["Cu", "4i", 0, 0.5, 0.2616], ["In", "1b", 0, 0, 0.5], ["In", "1c", 0.5, 0.5, 0]], "relaxed_in": "r²SCAN", "starting_structure": "a calculated one from the Open Quantum Materials Database"}, "values": {"mean_charges_e": {"Sc": 1.5, "Mn": 0.67, "Cu": -0.52, "In": -0.05}, "charges_of_unlike_sites_e": {"In1": -0.02, "In2": -0.08}, "mean_basin_volumes_Å3": {"Sc": 10.9, "Mn": 12.7, "Cu": 15.5, "In": 19.0}}, "ground_state": {"method": "r²SCAN", "program": "our DFT code", "energy_above_hull_meV_per_atom": 70, "magnetic_order": "ferromagnetic"}, "run_times": {"this_property": ["Our DFT code, r²SCAN single point with Bader charges (8 atoms, 784 k-points, spin-polarised): 63 s on 4 vCPUs (AMD EPYC)."]}}